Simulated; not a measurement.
{"formula": "YCoGe", "space_group": "Pnma", "property": "magnetic ground state among collinear orders", "method": {"name": "r²SCAN", "program": "dft", "known_error": "On metals of V to Ni other than oxides and halides in our tests, it told rightly whether a magnet has a net moment or is an antiferromagnet in 82 of 96, made strong magnets' net moments 14% too large on average, and gave moments to 13 of 22 that have no magnetic order. Its competing phases and elements may have used one too. Put on one zero, their energies agreed within 0.13 meV per atom in nine of ten, but about one magnetic run in fifty ended in another state."}, "notes": ["The moments are spins alone, and a site's is that within a sphere whose radius is about 0.4 of its atom's shortest bond.", "A real form can lie above another if it is made at high pressure or temperature. DFT can also misrank two forms, as r²SCAN puts rutile above anatase, and hcp Co above bcc.", "r²SCAN puts the magnetic metals Cr, Fe and Co too low in energy beside many of their compounds, so one that has been made can seem unstable, most of all where that element is among its competing phases.", "r²SCAN can give a metal moments that are too large, or that the real one lacks, and can choose the wrong order."], "caution": "Some of these results are doubtful; see the notes after them.", "values": {"magnetic_order": "antiferromagnetic", "kind_of_order_is_decided_in_this_method": true, "net_moment_μB_per_formula_unit": 0.0, "site_moments_μB": {"Y": [0.05, -0.05], "Co": [1.35, -1.35]}, "list_of_orders": [{"order": "spins opposed in half of the Co–Co pairs at 3.23 Å, 2/3 at 4.39 Å and none at 5.77 Å", "energy_meV_per_magnetic_atom": -61}, {"order": "spins opposed in half of the Co–Co pairs at 3.23 Å, 2/3 at 4.39 Å and all at 5.77 Å", "energy_meV_per_magnetic_atom": -61}, {"order": "spins opposed in half of the Co–Co pairs at 3.23 Å, half at 4.39 Å and half at 5.77 Å", "energy_meV_per_magnetic_atom": -59}, {"order": "the ground state's order (spins opposed in half of the Co–Co pairs at 3.23 Å, 1/3 at 4.39 Å and none at 5.77 Å)", "energy_meV_per_magnetic_atom": -59}, {"order": "parallel spins", "energy_meV_per_magnetic_atom": 0}, {"order": "spins opposed in all of the Co–Co pairs at 3.23 Å, 2/3 at 4.39 Å and none at 5.77 Å", "energy_meV_per_magnetic_atom": 10.9}]}, "structure": {"cell": {"a": 6.978, "b": 4.244, "c": 7.235}, "sites": [["Y", "4c", 0.0136, 0.25, 0.2017], ["Co", "4c", 0.3448, 0.25, 0.9374], ["Ge", "4c", 0.2041, 0.25, 0.6003]], "relaxed_in": "r²SCAN", "starting_structure": "a calculated one from the Materials Project"}, "measured": ["Measurements find no magnetic order, down to 0.3 K, by specific heat, on a single crystal (Karube et al., arXiv:1104.4246, 2011)."], "ground_state": {"method": "r²SCAN", "program": "dft", "energy_above_hull_meV_per_atom": 26}, "notes_on_the_results": {"notes": ["By their coarse meshes of k-points, the list's energies can be several meV off.", "Another structure of this formula, one built by analogy with a form of CeCoGe, in space group P4/nmm, lies 19 meV per atom below the crystal.", "Spins are opposed in half of the Co–Co pairs at 3.16 Å and in all at 4.24 Å. The spins form (010) layers 2.1 Å apart, two up and two down.", "This is the lowest state found from 14 collinear starts. The list's distances and energies, per Co, are from rougher runs with fewer k-points, on the structure relaxed from parallel spins. With the two compared states relaxed and with the full k-points, this state lies 67 meV per Co below parallel spins. The order that is lowest in the list has no final run to set against this one, so the pattern of the opposed spins is in doubt. The list leaves out further states, from −57 up.", "By our own fit to the orders' energies, the couplings compete. So a non-collinear order, which this search leaves out, may be lower.", "In its magnetic order, a distortion strains the crystal by up to 0.4% and shifts atoms by up to 0.02 Å, which is averaged out in the structure that is given."]}}